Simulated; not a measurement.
{"formula": "Ni2CuAl", "space_group": "I4/mmm", "property": "orbital make-up of the electronic states", "method": {"name": "r²SCAN, with Löwdin's projections of the states", "program": "our DFT code", "known_error": "In our tests on 61 crystals, our DFT code and VASP agreed within 0.05 eV on a centre and 1 point on a share nine times in ten, but another choice of orbitals often changes a share by 10 to 60% of itself, and typically moves a centre by 0.1 eV, or by 0.3 for an early metal's d and 0.7 for a metal's p."}, "notes": ["Our DFT code projects the states on free atoms' orbitals, made orthogonal by Löwdin's method, and our own script averages over energy, so counts and shares are approximate.", "A shell's centre is the mean energy of the middle 80% of its filled states, over all its element's atoms, and its marks are the means around their 10% and 90% points. Its count includes its share of the bonds, so a formally empty shell has one too.", "Energies are from the Fermi level, and states are counted down to −12 eV, or −17 for Al 3p. A shell may have gaps between its marks, so its centre is a mean and needn't be a level. Weight in a distant band can pull a mark far out, and the centre too.", "Densities of states are of both spins, and are converged to about 5%, except beside narrow peaks and in dips. Those at the Fermi level are averaged over about 0.1 eV, so beside a steep edge they take in its tail.", "The rest of the states lies in shells that aren't named, such as most elements' outer s, or in no orbital, as between the atoms. Most metals' empty p shells aren't projected on, so their neighbours' counts and shares take in part of that weight."], "structure": {"cell": {"a": 3.734, "c": 6.455}, "sites": [["Ni", "4d", 0, 0.5, 0.25], ["Cu", "2a", 0, 0, 0], ["Al", "2b", 0, 0, 0.5]], "relaxed_in": "r²SCAN", "starting_structure": "a calculated one from the Alexandria database"}, "values": {"filled_shells": {"Ni 3d": {"electrons_per_atom": 9.0, "centre_eV": -1.91, "lower_mark_eV": -3.9, "upper_mark_eV": -0.8}, "Cu 3d": {"electrons_per_atom": 9.7, "centre_eV": -3.22, "lower_mark_eV": -4.5, "upper_mark_eV": -1.4}, "Al 3p": {"electrons_per_atom": 2.6, "centre_eV": -4.12, "lower_mark_eV": -7.3, "upper_mark_eV": -1.2}}, "states_at_the_fermi_level_per_eV_per_atom": 0.29, "mean_states_per_eV_per_atom_in_ranges_from_the_fermi_level": {"−1.5 to 0 eV": 1.48, "−0.3 to 0 eV": 0.35, "0 to 0.3 eV": 0.29, "0 to 1.5 eV": 0.35}, "shares_at_the_fermi_level_percent": {"Ni 3d": 52, "Al 3p": 20, "Cu 3d": 10, "the rest": 19}, "states_at_the_fermi_level_per_eV_per_atom_of_its_element": {"Ni 3d": 0.3, "Cu 3d": 0.11, "Al 3p": 0.23}}, "ground_state": {"method": "r²SCAN", "program": "our DFT code", "energy_above_hull_meV_per_atom": 8, "magnetic_order": "none"}, "notes_on_the_results": {"notes": ["Within 1.5 eV of the Fermi level the density of states, per eV and atom and averaged over about 0.1 eV, is highest (2.49) at −0.90 eV. It stays above half of that from −2.48 to −0.68 eV, which reaches beyond those 1.5 eV. Within 1.5 eV of the Fermi level it is lowest (0.28) at the upper end of that range.", "The remaining notes are on the crystal's structure and ground state.", "The crystal lies 8 meV per atom above another structure of this formula, one built by analogy with a form of Pt₂CuAl, in space group P4/mmm."]}, "run_times": {"this_property": ["Our DFT code, r²SCAN single point with density of states (4 atoms, 11×11×11 k-mesh, 20×20×20 k-mesh for the density of states): 18 s on 4 vCPUs (AMD EPYC)."]}}